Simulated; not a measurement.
{"formula": "CoZnSb", "space_group": "Pnma", "property": "Mössbauer parameters", "of": {"nucleus": "121Sb"}, "method": {"name": "r²SCAN", "program": "dft", "known_error": "In our tests its isomer shifts missed 16 measured ones by 0.5 mm/s on average, and its quadrupole couplings missed 83 measured ones of various elements, three of them Sb's, by 10% in the median."}, "notes": ["The parameters are for atoms at rest. Velocities are for the γ ray of 37.13 keV. The coupling is eQVzz, for the ground level's tabulated quadrupole moment Q of −543 mb (Stone, IAEA, INDC(NDS)-0833, 2021).", "The hyperfine field rests on the calculated magnetic order, leaves out its orbital and dipolar parts, and isn't given as a value. At Sb in Pd₂MnSb it was 15% too large (Phys. Rev. C 13, OSTI 7362589).", "The isomer shift is against InSb, from the density at the nucleus by a straight line that is fitted to the measured shifts of 16 sites. In our tests that line put InSb itself at +0.47 mm/s, and not at zero. How well it ranks similar crystals hasn't been tested.", "Spin–orbit coupling is left out, which can move the gradients at and beside Sb. In our tests it moved some heavy elements' by next to nothing, and Bi's in Bi₂Se₃ by over half.", "The gradients are those of the magnetic state, whose order, uneven filling of the orbitals or slight distortion can give a site a gradient or an asymmetry that the structure's symmetry forbids.", "The remaining notes are on the crystal's structure and ground state.", "r²SCAN puts the magnetic metals Cr, Fe and Co too low in energy beside many of their compounds, so one that has been made can seem unstable, most of all where that element is among its competing phases.", "r²SCAN can give a metal moments that are too large, or that the real one lacks, and can choose the wrong order."], "structure": {"cell": {"a": 8.234, "b": 4.1, "c": 5.899}, "sites": [["Co", "4c", 0.1112, 0.25, 0.0081], ["Zn", "4c", 0.3691, 0.25, 0.2394], ["Sb", "4c", 0.3708, 0.25, 0.7668]], "relaxed_in": "r²SCAN", "starting_structure": "a calculated one from the Alexandria database"}, "values": {"sites": {"Sb": {"isomer_shift_mm_per_s": 1.38, "quadrupole_coupling_mm_per_s": 3.39, "Vzz_1e21_V_per_m2": -7.74, "asymmetry": 0.67, "Vzz_axis": "at 13° to its shortest bond (to Co)", "contact_hyperfine_field_T": null}}}, "ground_state": {"method": "r²SCAN", "program": "dft", "energy_above_hull_meV_per_atom": 110, "magnetic_order": "antiferromagnetic"}, "notes_on_the_results": {"notes": ["At Sb the calculation gives a contact hyperfine field of size 4.5 T.", "By Löwdin's projections, Sb's valence shell holds 1.72 s and 3.95 p electrons, of which the p orbital along the axis of Vzz holds 1.33 electrons, and the two across it 1.31 each on average. These counts move charge from anions to cations, so they compare only between sites with like neighbours, and to about 0.03 electron. In our tests an imbalance of under 0.2 electron followed the gradient poorly. In a few test crystals an s electron was worth about −19 mm/s of shift, and a p electron +1."]}, "run_times": {"this_property": ["r²SCAN single point with electric field gradients, 2 runs (12 atoms, spin-polarised): 2.1 min (432 k-points) and 3.0 min (936 k-points) on 16 vCPUs (Intel Xeon).", "r²SCAN single point (12 atoms, 432 k-points, spin-polarised): 2.0 min on 16 vCPUs (Intel Xeon).", "Together these used 1.9 vCPU-hours."]}}